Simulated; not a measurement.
{"formula": "K3PbMg2Cl9", "space_group": "P-3m1", "property": "refractive index and optical absorption", "method": {"name": "r²SCAN+rVV10 by independent particles, moved to HSE06's gap, without excitons, local fields, phonons or spin–orbit coupling", "program": "dft", "known_error": "In our tests on 54 crystals with direct gaps over 1.2 eV, it missed the refractive index measured below the gap by 3% on average, while Abbe numbers were about a quarter too high, and absorption near the edge was often only half the measured."}, "notes": ["The onsets share the error of HSE06's gap. In our tests on ten halides of Tl or Pb, HSE06 without spin–orbit coupling missed the measured gap by 0.3 eV on average, either way.", "In our tests on five halides of Tl or Pb, HSE06's gap with the coupling was 0.4 to 1.0 eV narrower than the measured one.", "The remaining notes are on the crystal's structure and ground state.", "Without spin–orbit coupling, the gap in r²SCAN+rVV10 of a halide of Tl or Pb is typically about 10% too narrow.", "With spin–orbit coupling a gap in r²SCAN+rVV10 is usually too narrow, so it needn't be nearer the real one than the gap without."], "caution": "Some of these results are doubtful; see the notes after them.", "structure": {"cell": {"a": 7.147, "c": 9.363}, "sites": [["K", "1a", 0, 0, 0], ["K", "2d", "1/3", "2/3", 0.2774], ["Pb", "1b", 0, 0, 0.5], ["Mg", "2d", "1/3", "2/3", 0.8454], ["Cl", "3e", 0.5, 0, 0], ["Cl", "6i", 0.1709, 0.8291, 0.6976]], "relaxed_in": "r²SCAN+rVV10", "starting_structure": "a calculated one from the Alexandria database"}, "values": {"refractive_index_at_long_wavelengths": 1.72, "electronic_permittivity": 2.96, "refractive_index_at_589_nm": 1.75, "refractive_index_at_589_nm_by_polarisation": {"across c": 1.74, "along c": 1.78}, "birefringence_at_long_wavelengths": 0.036, "birefringence_at_589_nm": 0.04, "abbe_number": 32, "onset_of_direct_absorption_at_1_per_μm_eV": 5.37, "onset_above_band_gap_eV": 0.2, "onset_of_direct_absorption_at_10_per_μm_eV": 5.38, "direct_absorption_at_589_nm_per_μm": 0, "efficiency_of_an_ideal_solar_cell_0.5_μm_thick_by_direct_absorption_percent": 0.0}, "ground_state": {"method": "r²SCAN+rVV10", "program": "dft", "energy_above_hull_meV_per_atom": 69, "magnetic_order": "none"}, "notes_on_the_results": {"notes": ["Every transition is moved up by 0.53 eV, which makes the least direct gap 5.37 eV, as in HSE06. The band gap in HSE06 is 5.17 eV, and without phonons nothing is absorbed between the two.", "The transition across r²SCAN+rVV10's least direct gap, at M, is allowed: its Kane energy 2|p|²/m is 1.94 eV, as a mean over polarisations (2.9 across c and 0.11 along c).", "Up to 12 eV, the mean ε₂, smoothed by 0.1 eV, has peaks of 2.7 at 6.8 eV and 4.9 at 9.7 eV.", "Spin–orbit coupling, which is left out, narrows the least direct gap by 0.72 eV, and may move the onsets by as much."]}, "run_times": {"this_property": ["HSE06 single point with band energies (15 atoms, 18 k-points, bands at 2 k-points): 32 s on 16 vCPUs (Intel Xeon).", "r²SCAN+rVV10 single point with independent-particle optics (15 atoms, 48 k-points, 136 bands, k·p interpolation between the k-points): 1.9 min on 4 vCPUs (Intel Xeon).", "r²SCAN+rVV10 single point with independent-particle optics (15 atoms, 48 k-points, 1 k-point for the optics, 42 empty bands): 30 s on 4 vCPUs (Intel Xeon).", "Together these used 18 vCPU-minutes."]}}